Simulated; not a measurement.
{"formula": "Ra3P6O6N8", "space_group": "P-3", "property": "relaxed structure and formation energy", "method": {"name": "r²SCAN", "program": "dft", "known_error": "On compounds other than oxides and halides in our tests, it missed measured formation enthalpies by 0.06 eV per atom and volumes by 1.6% on average."}, "notes": ["A learned potential took the relaxation's first steps, and DFT finished it. No distortion of lower symmetry was looked for, except any that an order of spins or orbitals brings, so the crystal may be unstable against one.", "The values with spin–orbit coupling rest on a further run, with no atom moved. All the others leave it out.", "The hull is built from a list of measured and predicted phases of these elements, in the same method. Most of those were relaxed by a learned potential and then loosely by DFT, which in a few left the potential's cell as it was.", "A label such as Ra1 counts that element's sites, in the structure's order.", "The formation energy is relative to bcc Ra, black P (measured enthalpies usually start from red P or else from white P, which lies higher), O₂ molecules and N₂ molecules.", "Our list of phases has no other structure of this formula, so none was compared.", "Nearly all the compounds of Ra from which the hull is built are copies of like elements' compounds, so a missing competing phase is likelier than usual.", "Radium has no stable isotope, so this crystal is radioactive.", "The gap in r²SCAN is typically 20 to 30% too narrow, by our tests."], "structure": {"cell": {"a": 7.469, "c": 6.521}, "sites": [["Ra", "1a", 0, 0, 0], ["Ra", "2d", "1/3", "2/3", 0.1142], ["P", "6g", 0.1771, 0.4012, 0.5989], ["O", "6g", 0.0802, 0.3697, 0.8119], ["N", "2d", "1/3", "2/3", 0.5689], ["N", "6g", 0.0213, 0.328, 0.4064]], "relaxed_in": "r²SCAN", "before_relaxation": {"source": "a guess, made by putting other elements into another crystal's structure, with its cell estimated from like compounds, by learned potentials and a fit to DFT's volumes", "space_group": "P-3", "cell": {"a": 7.5, "c": 6.538}, "sites": [["Ra", "1a", 0, 0, 0], ["Ra", "2d", "1/3", "2/3", 0.1079], ["P", "6g", 0.1757, 0.4013, 0.5978], ["O", "6g", 0.0795, 0.3711, 0.8117], ["N", "2d", "1/3", "2/3", 0.5644], ["N", "6g", 0.0195, 0.3261, 0.4061]]}}, "values": {"formation_energy_eV_per_atom": -1.756, "energy_above_hull_meV_per_atom": 0, "cohesive_energy_eV_per_atom": 5.24, "band_gap_eV": 5.04, "gap_is_direct": true, "least_direct_gap_eV": 5.04, "density_g_per_cm3": 5.65, "volume_Å3_per_atom": 13.7, "magnetic_order": "none", "formation_energy_with_spin_orbit_eV_per_atom": -1.755, "band_gap_with_spin_orbit_eV": 5.04, "least_direct_gap_with_spin_orbit_eV": 5.04, "dimensions_of_bonding": 3, "is_polar": false, "nearest_neighbours_Å": {"P–O": 1.53, "P–N": 1.6, "Ra–O": 2.8}, "neighbours": {"Ra1": "6 O at 2.80 Å [RaO₆ octahedron, angles 78 to 102°]", "Ra2": "6 O (3 at 2.86 and 3 at 3.00 Å) and 4 N (1 at 2.97 and 3 at 3.09 Å) [1 more N at 3.56 Å]", "P": "1 O at 1.53 Å and 3 N (1 at 1.60, 1 at 1.61 and 1 at 1.74 Å)", "O": "1 P at 1.53 Å and 3 Ra (1 at 2.80, 1 at 2.86 and 1 at 3.00 Å)", "N1": "3 P at 1.74 Å and 1 Ra at 2.97 Å", "N2": "2 P at 1.60 and 1.61 Å (129° apart) and 1 Ra at 3.09 Å"}, "lowest_mixture_of_other_formulas": [{"formula": "Ra2P2O7", "space_group": "Pnma", "share_of_atoms": 0.41, "formation_energy_eV_per_atom": -2.963, "structure_is_by_analogy": true}, {"formula": "RaP2N4", "space_group": "Pa-3", "share_of_atoms": 0.391, "formation_energy_eV_per_atom": -0.977, "structure_is_by_analogy": true}, {"formula": "P3N5", "space_group": "C2/c", "share_of_atoms": 0.199, "formation_energy_eV_per_atom": -0.421, "structure_is_from": "the Materials Project"}], "energy_above_that_mixture_meV_per_atom": -76}, "notes_on_the_results": {"notes": ["Through its 6 O, Ra1 shares edges with 6 Ra, and corners with 6 P. Through its 6 O and 4 N, Ra2 shares edges with 6 Ra and 3 P, and corners with 9 P. Through its 1 O and 3 N, P shares an edge with 1 Ra, and corners with 4 Ra and 4 P (P–N–P 119 to 129°).", "The relaxed crystal is itself among the listed phases, one built by analogy with a form of Ba₃P₆O₆N₈.", "No moments survive from a start with parallel spins.", "The band gap is direct, at Γ. The valence bands are as high at A, to within 0.01 eV."]}, "run_times": {"relaxation_and_ground_state": ["The learned potential PET-MAD, first guess at the structure, which DFT may not use (23 atoms): 10 s on 4 vCPUs (AMD EPYC).", "r²SCAN single point, 2 runs (23 atoms): 17 s (3×3×3 k-mesh) and 1.9 min (36 k-points, spin-polarised) on 4 vCPUs (Intel Xeon).", "r²SCAN single point (23 atoms, 150 k-points): 19 s on 16 vCPUs (Intel Xeon).", "r²SCAN relaxation (23 atoms, 36 k-points, 10 steps): 66 s on 16 vCPUs (Intel Xeon).", "r²SCAN single point with band energies (23 atoms, 36 k-points, bands at 49 k-points): 15 s on 16 vCPUs (Intel Xeon).", "r²SCAN single point with band energies (23 atoms, 36 k-points, bands at 10 k-points): 29 s on 4 vCPUs (Intel Xeon).", "r²SCAN+SOC single point with band energies (23 atoms, 3×3×3 k-mesh, bands at 10 k-points): 50 s on 16 vCPUs (Intel Xeon).", "Together these used 52 vCPU-minutes."]}}